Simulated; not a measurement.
{"formula": "Sc2Ni2Sn", "space_group": "Cmmm", "property": "electric field gradients and quadrupole couplings", "method": {"name": "r²SCAN", "program": "our DFT code", "known_error": "In our tests on 74 crystals, 83 quadrupole couplings of various elements lay typically 10% from the measured ones, and within 25% four times in five, though small ones can be far off."}, "notes": ["The gradients are for atoms at rest. Vzz is the tensor's principal value of largest size. A coupling is the size of eQVzz/h, for the isotope's tabulated quadrupole moment Q (Stone, IAEA, INDC(NDS)-0833, 2021).", "Spin–orbit coupling is left out, which can move the gradients at and beside Sn. In our tests it moved some heavy elements' by next to nothing, and Bi's in Bi₂Se₃ by over half.", "The gradient at Ni is less sure than the known error says. In our repeats of gradients over 0.3 × 10²¹ V/m² that passed our other checks, our DFT code's and VASP's sizes differed by over a quarter at 17 of 48 sites of Ni and 12 of 44 of Ir, against 4% of all others."], "caution": "Some of these results are doubtful; see the notes after them.", "values": {"sites": {"Sc": {"Vzz_1e21_V_per_m2": -1.9, "asymmetry": 0.12, "Vzz_axis": "along c", "isotope": "45Sc", "quadrupole_coupling_size_MHz": 10.1, "highest_NQR_line_MHz": 2.16}, "Ni": {"Vzz_1e21_V_per_m2": 7.1, "asymmetry": 0.29, "isotope": "61Ni", "quadrupole_coupling_size_MHz": 27.8, "highest_NQR_line_MHz": 14.1}, "Sn": {"Vzz_1e21_V_per_m2": -17.6, "asymmetry": 0.74}}}, "structure": {"cell": {"a": 3.893, "b": 13.369, "c": 3.329}, "sites": [["Sc", "4i", 0, 0.1401, 0], ["Ni", "4j", 0, 0.3044, 0.5], ["Sn", "2c", 0.5, 0, 0.5]], "relaxed_in": "r²SCAN", "starting_structure": "a calculated one from the Alexandria database"}, "ground_state": {"method": "r²SCAN", "program": "our DFT code", "energy_above_hull_meV_per_atom": 20, "magnetic_order": "none"}, "notes_on_the_results": {"notes": ["At Ni and Sn, a coarser mesh of k-points may change the gradient by up to a quarter, or by 0.04 × 10²¹ V/m² where it is small.", "The remaining notes are on the crystal's structure and ground state.", "Another structure of this formula, a measured one (COD 1539766) in space group P4/mbm, lies 7 meV per atom below the crystal."]}, "run_times": {"this_property": ["Our DFT code, r²SCAN single point with electric field gradients (5 atoms, 4,608 k-points): 20 s on 16 vCPUs (Intel Xeon).", "Our DFT code, r²SCAN single point with electric field gradients (5 atoms, 2,160 k-points): 48 s on 4 vCPUs (Intel Xeon).", "Together these used 8.5 vCPU-minutes."]}}